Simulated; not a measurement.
{"material": "amorphous Si₆₆H₂₄O₁₀ at 2.247 g/cm³", "family": "covalent amorphous films", "design": {"base": "Si", "second": "O", "second_percent": 10, "third": "H", "third_percent": 24, "fourth": null, "fourth_percent": 0, "packing": 100}, "nominal_atomic_percent": {"H": 24.0, "O": 10.0, "Si": 66.0}, "method": "One cell of this glass, which learned potentials quenched from the melt and DFT then relaxed. One cell's values scatter about the glass's. Springs hindered gas molecules from forming while it was hot, and O from bonding to C or H. The density is an input. So fast a quench leaves far more dangling bonds than a real film has, and the composition may really crystallise or unmix. VASP then calculated the cells in r²SCAN+rVV10 at one k-point, without spin. A cell counts as relaxed if no force is over 0.15 eV/Å. A learned potential proposes how the ions follow a strain or a field, and directions in which it slides are pinned. That can leave one cell's modulus a fifth too high. The moduli are Voigt's averages, an upper bound. Neighbours are counted within 0.4 Å of the sum of their covalent radii but not across four-membered rings, and their means are over the atoms other than hydrogen. The mean bond length averages each kind of bond's median, and leaves out bonds to hydrogen. The formation energy is from the elements' crystals and molecules, whose runs had their own cutoff and k-meshes, with no correction. The electrons' responses are plain r²SCAN's. The spectrum is of independent electrons on a finer mesh, with the empty bands raised by HSE06's shift. The index is at 633 nm, from ε∞ in a finite field, with that spectrum's dispersion. A defect's absorption can pull a cell's index below √ε∞.", "check_against_measurements": {"summary": "Against measurements on deposited films, at their measured densities, this method's mean error, and its root-mean-square error in a change, were: Young's modulus 15% high and 31% (9 cases, and 4 with no value); index 31% high and 76% (10 cases, and 7 with no value); dielectric constant κ 4% low and 23% (13 cases, and 1 with no value). Over amorphous materials of all sorts, they were 1% high and 2% for 50 bond lengths, and 1% high and 13% for 53 coordination numbers. The index did no better than predicting no change. No formation energy or thermal conductivity was compared.", "properties": {"Young's modulus": {"bar": "missed, with an error in a change of 31%, against a bar of 22% and 143% for predicting no change", "least_change_taken_as_resolved": "37%"}, "dielectric constant κ": {"bar": "missed, with an error in a change of 23%, against a bar of 15% and 40% for predicting no change", "least_change_taken_as_resolved": "27%"}, "mean bond length": {"bar": "missed, with an error in a change of 2.7% among films, against a bar of 2% and 22% for predicting no change", "least_change_taken_as_resolved": "4%"}, "mean coordination number": {"bar": "missed, with an error in a change of 13% (15% among films), against a bar of 10% and 69% for predicting no change", "least_change_taken_as_resolved": "17%"}}, "failed": {"refractive index": "an error in a change of 76%, against a bar of 3.5% and 18% for predicting no change"}}, "atoms_in_the_cell": {"H": 28, "O": 12, "Si": 78}, "density_g_per_cm3": 2.247, "youngs_modulus_gpa": 95.394, "mean_coordination": 3.733, "mean_bond_length_angstrom": 2.227, "formation_energy_ev_per_atom": -0.223, "pressure_gpa": 3.678, "bulk_modulus_gpa": 65.974, "shear_modulus_gpa": 37.885, "failures": [], "structure_from_the_learned_potential": {"cubic_cell_side_angstrom": 12.123, "positions_angstrom": {"H": [[5.214, 4.183, 7.149], [7.259, 4.802, 11.258], [6.81, 8.164, 9.909], [5.769, 6.168, 9.342], [2.239, 2.14, 5.053], [1.814, 10.001, 11.639], [0.008, 3.008, 8.24], [6.292, 1.793, 10.034], [0.632, 6.781, 7.71], [3.965, 6.601, 0.594], [2.562, 7.787, 11.778], [9.901, 5.261, 11.059], [1.948, 6.524, 5.797], [11.189, 5.247, 5.265], [8.644, 1.251, 9.47], [11.723, 3.694, 5.954], [9.666, 7.938, 10.482], [9.596, 4.373, 5.872], [2.393, 8.106, 3.899], [7.915, 3.525, 9.926], [0.835, 2.015, 11.357], [7.79, 7.335, 11.74], [5.687, 4.02, 9.328], [2.136, 4.173, 5.88], [2.448, 0.148, 11.753], [7.812, 5.801, 9.454], [1.758, 8.231, 1.608], [5.874, 0.706, 11.687]], "O": [[1.083, 10.801, 9.531], [1.692, 6.137, 10.075], [3.612, 5.874, 8.289], [11.751, 0.181, 7.93], [0.332, 8.36, 10.398], [1.663, 1.184, 9.164], [2.158, 3.778, 8.958], [3.79, 2.188, 10.254], [10.73, 10.343, 10.035], [11.878, 9.141, 7.988], [3.845, 4.791, 10.693], [3.6, 2.082, 7.586]], "Si": [[2.811, 2.285, 8.965], [9.372, 9.097, 5.919], [8.137, 8.251, 7.701], [3.262, 5.508, 3.209], [8.304, 0.491, 4.288], [11.24, 6.207, 4.145], [12.063, 9.642, 9.503], [10.221, 8.027, 1.433], [6.268, 7.198, 6.62], [3.904, 8.958, 9.184], [5.397, 3.177, 0.94], [9.184, 4.084, 7.263], [11.292, 0.363, 6.344], [2.96, 9.128, 11.304], [8.849, 6.136, 8.451], [0.691, 8.118, 7.053], [1.156, 11.975, 8.399], [7.982, 0.076, 7.644], [7.615, 9.225, 4.408], [12.094, 3.721, 1.594], [3.319, 10.803, 2.25], [8.882, 8.331, 11.694], [4.966, 7.297, 3.4], [8.195, 10.558, 11.3], [4.709, 1.834, 4.464], [2.877, 5.398, 5.47], [7.334, 1.936, 1.344], [11.638, 11.751, 0.845], [11.439, 8.232, 5.211], [10.463, 10.209, 2.141], [9.294, 2.465, 0.087], [9.153, 6.784, 3.208], [0.871, 5.603, 2.652], [2.421, 11.294, 6.574], [10.16, 4.659, 0.556], [2.819, 5.168, 9.487], [6.71, 2.973, 9.264], [7.702, 10.238, 9.016], [6.9, 2.276, 5.024], [10.321, 11.608, 11.021], [3.725, 3.324, 11.45], [7.045, 12.001, 2.423], [1.893, 12.111, 0.996], [4.623, 10.016, 0.543], [9.876, 2.054, 3.632], [8.373, 5.128, 1.916], [9.313, 11.407, 5.98], [5.778, 11.765, 7.126], [9.919, 1.622, 10.157], [7.989, 3.268, 3.206], [5.509, 7.456, 10.006], [6.005, 8.55, 1.651], [8.008, 9.919, 2.221], [11.868, 6.49, 0.807], [10.867, 1.683, 1.605], [1.927, 9.042, 2.842], [10.827, 3.369, 8.816], [6.609, 5.078, 0.439], [5.965, 11.385, 11.348], [12.085, 9.863, 3.738], [5.403, 10.717, 9.152], [2.088, 2.056, 2.045], [4.633, 5.536, 7.007], [2.886, 9.012, 7.023], [5.341, 6.935, 0.146], [10.702, 5.534, 9.712], [7.074, 6.943, 4.424], [0.317, 6.751, 10.684], [0.808, 11.62, 4.932], [1.167, 1.657, 4.138], [4.612, 8.449, 5.508], [4.007, 0.934, 6.461], [7.599, 2.401, 7.225], [1.478, 3.107, 0.021], [5.743, 10.419, 5.218], [4.977, 11.845, 3.518], [3.962, 3.274, 2.766], [11.442, 2.418, 5.27]]}}, "structure_relaxed_by_dft": {"cubic_cell_side_angstrom": 12.123, "positions_angstrom": {"H": [[5.245, 4.176, 7.092], [7.351, 4.779, 11.269], [6.793, 8.15, 9.882], [5.746, 6.145, 9.314], [2.287, 2.143, 5.024], [1.819, 9.984, 11.659], [12.094, 3.048, 8.219], [6.244, 1.79, 10.047], [0.641, 6.756, 7.629], [4.002, 6.573, 0.597], [2.557, 7.741, 11.784], [9.784, 5.317, 11.047], [1.989, 6.545, 5.763], [11.276, 5.327, 5.381], [8.587, 1.286, 9.529], [11.653, 3.709, 5.902], [9.658, 7.968, 10.478], [9.586, 4.384, 5.859], [2.382, 8.172, 3.928], [7.874, 3.524, 9.933], [0.906, 2.108, 11.368], [7.759, 7.364, 11.73], [5.644, 4.032, 9.309], [2.147, 4.184, 5.881], [2.455, 0.126, 11.696], [7.76, 5.81, 9.438], [1.756, 8.226, 1.616], [5.793, 0.69, 11.711]], "O": [[1.089, 10.781, 9.52], [1.668, 6.214, 9.996], [3.611, 5.844, 8.259], [11.752, 0.179, 7.919], [0.286, 8.378, 10.425], [1.668, 1.174, 9.156], [2.119, 3.794, 8.987], [3.749, 2.228, 10.3], [10.698, 10.367, 9.939], [11.883, 9.112, 7.986], [3.812, 4.839, 10.693], [3.599, 2.121, 7.624]], "Si": [[2.785, 2.308, 8.996], [9.381, 9.085, 5.938], [8.143, 8.252, 7.733], [3.279, 5.518, 3.182], [8.29, 0.446, 4.319], [11.308, 6.201, 4.189], [12.051, 9.64, 9.491], [10.236, 7.94, 1.437], [6.271, 7.227, 6.625], [3.878, 8.957, 9.179], [5.44, 3.192, 0.927], [9.155, 4.101, 7.248], [11.277, 0.362, 6.342], [2.943, 9.086, 11.311], [8.824, 6.132, 8.451], [0.692, 8.12, 7.027], [1.16, 11.964, 8.392], [7.959, 0.084, 7.68], [7.634, 9.251, 4.414], [12.089, 3.538, 1.794], [3.315, 10.828, 2.225], [8.885, 8.325, 11.707], [5.008, 7.288, 3.414], [8.205, 10.573, 11.33], [4.711, 1.851, 4.482], [2.897, 5.4, 5.452], [7.372, 1.938, 1.331], [11.66, 11.648, 0.77], [11.449, 8.269, 5.179], [10.494, 10.116, 2.067], [9.365, 2.45, 0.117], [9.2, 6.747, 3.266], [0.897, 5.553, 2.649], [2.427, 11.317, 6.546], [10.28, 4.571, 0.756], [2.787, 5.197, 9.475], [6.666, 2.974, 9.271], [7.714, 10.22, 9.057], [6.906, 2.256, 5.022], [10.329, 11.614, 10.971], [3.713, 3.383, 11.482], [7.057, 12.013, 2.414], [1.901, 0.001, 0.949], [4.628, 9.996, 0.532], [9.879, 1.965, 3.624], [8.402, 5.116, 1.961], [9.293, 11.391, 6.021], [5.755, 11.768, 7.113], [9.898, 1.631, 10.157], [8.028, 3.242, 3.217], [5.491, 7.434, 9.98], [6.014, 8.537, 1.642], [8.002, 9.916, 2.212], [11.854, 6.391, 0.789], [10.876, 1.515, 1.616], [1.921, 9.067, 2.831], [10.792, 3.388, 8.821], [6.674, 5.088, 0.43], [5.953, 11.387, 11.323], [12.079, 9.907, 3.722], [5.407, 10.701, 9.133], [2.132, 2.067, 1.997], [4.654, 5.533, 6.994], [2.882, 9.028, 7.003], [5.37, 6.92, 0.129], [10.623, 5.531, 9.789], [7.116, 6.97, 4.453], [0.285, 6.756, 10.672], [0.799, 11.671, 4.906], [1.192, 1.704, 4.103], [4.621, 8.468, 5.499], [3.999, 0.983, 6.495], [7.578, 2.403, 7.236], [1.442, 3.248, 0.056], [5.746, 10.438, 5.212], [4.972, 11.866, 3.498], [4.001, 3.273, 2.755], [11.447, 2.407, 5.25]]}}, "run_times": ["melt and quenches on learned NEPs in LAMMPS, and an anneal on PET-MAD-S 1.6, 6 runs (118 to 123 atoms): 5,078 to 6,959 s each on 4 vCPUs (AMD EPYC).", "r²SCAN+rVV10 relaxation in VASP, 6 runs (118 to 123 atoms): 572 to 1,520 s each on 16 vCPUs (AMD EPYC, Intel Xeon).", "r²SCAN response to a field in VASP, with no result, 3 runs: 88 to 6,579 s each on 16 vCPUs (AMD EPYC, Intel Xeon).", "r²SCAN+rVV10 elastic constants in VASP, 6 runs (118 to 123 atoms): 813 to 3,540 s each on 16 vCPUs (AMD EPYC, Intel Xeon).", "HSE06 levels in VASP, 4 runs (118 to 123 atoms): 110 to 775 s each on 16 vCPUs (AMD EPYC, Intel Xeon).", "r²SCAN optical spectrum in VASP, 4 runs (118 to 123 atoms): 526 to 637 s each on 16 vCPUs (AMD EPYC, Intel Xeon).", "r²SCAN response to a field in VASP (123 atoms): 2,964 s on 16 vCPUs (AMD EPYC).", "r²SCAN+rVV10 force constants in VASP (123 atoms): 1,556 s on 16 vCPUs (AMD EPYC)."]}